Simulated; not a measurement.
{"formula": "MgTe2O5", "space_group": "Pbcn", "property": "the electronic and static permittivities, Born charges and optical vibrations at Γ", "method": {"name": "the dielectric response, starting from the crystal as relaxed in HSE06", "program": "our DFT code", "run_in": "HSE06", "by_quantity": ["birefringence: HSE06, of the electrons alone, at long wavelengths; in size", "refractive index: HSE06, of the electrons alone, at long wavelengths"], "in_general": "Perturbation theory gives the electronic permittivity and, except in most magnets, the Born charges. Where it can't take the ground state's functional, another stands in. Harmonic vibrations give the ions' part. Against measurements, r²SCAN's electronic permittivity was typically 5% off (HSE06's 2%), at worst 31% high or 66% low, and the top frequency 3%. Across 120 crystals, r²SCAN's static permittivity was typically 4% off below 20, and 21% above. Our DFT code gives the electrons' response and force constants. A repeat uses VASP. Our own scripts take slopes where runs give only forces or Berry phases, impose symmetry and sum rules, find the modes, and apply Gonze and Lee's formulas.", "caveats": ["Our DFT code calculated the response to a field and the vibrations at Γ by perturbation theory in HSE06, for the relaxed crystal. The force constants come from a coarser k-mesh than usual, and are corrected by the change that r²SCAN shows between the two. The field's k-mesh was a little too coarse. So the response is corrected by two thirds of the change that r²SCAN shows from that mesh to a converged one, since HSE06's electronic permittivity changed by about that share in our tests.", "Those differ slightly, which adds to the error of any difference between the runs, and can by itself fail a check."]}, "values": {"electronic_permittivity": 3.88, "static_permittivity": 14.2, "refractive_index": 1.969, "birefringence": 0.107, "lowest_optical_vibration_at_Γ_in_cm⁻¹": 43, "highest_vibration_at_Γ_without_the_longitudinal_shift_in_cm⁻¹": 833, "highest_vibration_at_Γ_with_the_longitudinal_shift_in_cm⁻¹": 833}, "structure": {"cell": {"a": 7.309, "b": 10.734, "c": 5.97}, "sites": [["Mg", "4c", 0, 0.0587, 0.25], ["Te", "8d", 0.1357, 0.3462, 0.0111], ["O", "4c", 0, 0.4365, 0.25], ["O", "8d", 0.1496, 0.0649, 0.5504], ["O", "8d", 0.1894, 0.2077, 0.1865]], "relaxed_in": "HSE06", "starting_structure": "a measured one from the Crystallography Open Database"}, "notes_on_the_results": {"notes": ["Our DFT code calculated the response to a field and the vibrations at Γ by perturbation theory in HSE06, for the relaxed crystal. The force constants come from a coarser k-mesh than usual, and are corrected by the change that r²SCAN shows between the two. The field's k-mesh was a little too coarse. So the response is corrected by two thirds of the change that r²SCAN shows from that mesh to a converged one, since HSE06's electronic permittivity changed by about that share in our tests. Uncorrected, its mean is 3.86.", "Electronic permittivity ε∞, with the ions held: 3.75 along a, 3.73 along b and 4.16 along c, with a mean of 3.88. Well below the gap and above the vibrations, the mean gives a refractive index of 1.969, and the birefringence is 0.107.", "Born charges in e, as means over directions: Mg +2.38 (principal values +2.00, +2.52 and +2.62), Te +3.94 (principal values +2.51, +3.52 and +5.81), O1 −2.55 (principal values −4.44, −2.15 and −1.07), O2 −1.77 (principal values −2.70, −1.58 and −1.01), O3 −2.09 (principal values −3.82, −1.34 and −1.12).", "Static permittivity, with the ions free and the cell held: 21.1 along a, 8.01 along b and 13.3 along c, with a mean of 14.2. Of the 10.3 that the ions add to the mean, 2.51 comes from the vibration at 62 cm⁻¹ (kinetic energy 87% Te and 12% O), 1.44 from that at 91 cm⁻¹ (70% Te and 21% O) and 1.31 from that at 159 cm⁻¹ (65% O and 34% Te). The polar vibrations' mean frequency, weighted by what each adds and taken over inverse squares, is 105 cm⁻¹.", "Optical vibrations at Γ, without the longitudinal shift, run from 43 to 833 cm⁻¹, and number 93. The lowest one's kinetic energy is 79% Te and 19% O, and the highest one's 92% O. With the field that a long polar wave brings, the polar vibrations reach 824 cm⁻¹ at most, so the highest frequency is still the 833 of one that isn't polar."]}, "run_times": {"this_calculation": ["Our DFT code, HSE06 DFPT Γ-point phonons with their ground state (32 atoms, 8 k-points): 12 min on 16 vCPUs (AMD EPYC).", "Our DFT code, r²SCAN DFPT Γ-point phonons with their ground state, 2 runs (32 atoms): 42 s (8 k-points) and 75 s (36 k-points) on 16 vCPUs.", "Our DFT code, HSE06 single point (32 atoms, 12 k-points): 32 s on 16 vCPUs (Intel Xeon).", "Our DFT code, HSE06 DFPT permittivity and Born charges with their ground state (32 atoms, 12 k-points): 36 min on 32 vCPUs (Intel Xeon).", "Our DFT code, r²SCAN DFPT permittivity and Born charges with their ground state (32 atoms, 12 k-points): 88 s on 16 vCPUs (AMD EPYC).", "Our DFT code, r²SCAN DFPT permittivity and Born charges with their ground state (32 atoms, 36 k-points, further k-points of its own for the field's response): 63 s on 16 vCPUs (Intel Xeon).", "Together these used 24 vCPU-hours."]}}